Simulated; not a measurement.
{"formula": "Sc5CO5", "space_group": "C2/m", "property": "orbital make-up of the electronic states", "method": {"name": "r²SCAN, with Löwdin's projections of the states", "program": "our DFT code", "known_error": "In our tests on 61 crystals, our DFT code and VASP agreed within 0.05 eV on a centre and 1 point on a share nine times in ten, but another choice of orbitals often changes a share by 10 to 60% of itself, and typically moves a centre by 0.1 eV, or by 0.3 for an early metal's d and 0.7 for a metal's p."}, "notes": ["Our DFT code projects the states on free atoms' orbitals, made orthogonal by Löwdin's method, and our own script averages over energy, so counts and shares are approximate.", "A shell's centre is the mean energy of the middle 80% of its filled states, over all its element's atoms, and its marks are the means around their 10% and 90% points. Its count includes its share of the bonds, so a formally empty shell has one too.", "What a shell has below the lowest energy that is counted, as in the 2s bands of N, O and F, is left out, so its count can be short.", "Energies are from the Fermi level, and states are counted down to −12 eV. A shell may have gaps between its marks, so its centre is a mean and needn't be a level. Weight in a distant band can pull a mark far out, and the centre too.", "Densities of states are of both spins, and are converged to about 5%, except beside narrow peaks and in dips. Those at the Fermi level are averaged over about 0.1 eV, so beside a steep edge they take in its tail.", "The rest of the states lies in shells that aren't named, such as most elements' outer s, or in no orbital, as between the atoms. Most metals' empty p shells aren't projected on, so their neighbours' counts and shares take in part of that weight.", "The d shell of Sc is wide enough to take in part of the neighbours' states, so its weight in the filled states and at the Fermi level can be too high."], "values": {"filled_shells": {"Sc 3d": {"electrons_per_atom": 1.5, "centre_eV": -4.77, "lower_mark_eV": -7.6, "upper_mark_eV": -1.0}, "C 2p": {"electrons_per_atom": 3.5, "centre_eV": -2.99, "lower_mark_eV": -4.5, "upper_mark_eV": -2.4}, "O 2p": {"electrons_per_atom": 5.0, "centre_eV": -5.79, "lower_mark_eV": -6.9, "upper_mark_eV": -4.5}}, "states_at_the_fermi_level_per_eV_per_atom": 0.18, "mean_states_per_eV_per_atom_in_ranges_from_the_fermi_level": {"−1.5 to 0 eV": 0.061, "−0.3 to 0 eV": 0.16, "0 to 0.3 eV": 0.21, "0 to 1.5 eV": 0.28}, "shares_at_the_fermi_level_percent": {"Sc 3d": 90, "O 2p": 6, "C 2p": 2, "the rest": 2}, "states_at_the_fermi_level_per_eV_per_atom_of_its_element": {"Sc 3d": 0.35, "C 2p": 0.048, "O 2p": 0.024}}, "structure": {"cell": {"a": 10.04, "b": 4.389, "c": 6.29, "beta": 108.81}, "sites": [["Sc", "2a", 0, 0, 0], ["Sc", "4i", 0.335, 0, 0.6665], ["Sc", "4i", 0.3456, 0, 0.1794], ["C", "2b", 0, 0.5, 0], ["O", "2d", 0, 0.5, 0.5], ["O", "4i", 0.1783, 0, 0.8515], ["O", "4i", 0.1804, 0, 0.328]], "relaxed_in": "r²SCAN", "starting_structure": "a calculated one from the Alexandria database"}, "ground_state": {"method": "r²SCAN", "program": "our DFT code", "energy_above_hull_meV_per_atom": 57, "magnetic_order": "none"}, "notes_on_the_results": {"notes": ["Within 1.5 eV of the Fermi level the density of states, per eV and atom and averaged over about 0.1 eV, is highest (0.37) at the upper end of that range. Unaveraged, it is under 0.002, as in a gap or a very light band, from about −1.89 to −0.89 eV.", "The remaining notes are on the crystal's structure and ground state.", "The ground state's Fermi level lies about 0.9 eV above a gap of about 1.0 eV, with 1 electron between them for every 11 atoms."]}, "run_times": {"this_property": ["Our DFT code, r²SCAN single point with density of states (11 atoms, 486 k-points, 3,179-point k-mesh for the density of states): 35 s on 16 vCPUs (AMD EPYC)."]}}